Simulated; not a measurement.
{"step": "AlI3* → AlI2* + I*", "covered_by": "N(CH3)2*, 5 in the cell, or 4.3 a nm²", "face": "Al₃Sc(111)", "about": "Part of a network of reactions for the thermal atomic layer deposition of Al3Sc on itself. The slab was cut from the crystal at rev-vdW-DF2's lattice (a = 4.094 Å), and is 7.3 Å thick, with its lowest 50% of atoms held and Al and Sc outermost. In rev-vdW-DF2 it had the lowest surface energy of 9 endings of 5 low-index faces that aren't polar, each in its smallest cell, at chemical potentials midway between those of the film's equilibria with its two neighbouring solids. In rev-vdW-DF2's tests of this slab with Cl, CO and an adatom, a finer k-mesh than the energies' moved an energy of adsorption by up to 0.03 eV (2.3%), a wider cell (where the site was the same) by 0.04 eV (2.8%), and more held layers by 0.11 eV (7.6%), where the percentages are of those energies' mean size.", "method": "Plane-wave PAW DFT in our DFT code. rev-vdW-DF2 made the structures and vibrations, from starts that learned potentials proposed, and r²SCAN+rVV10, optB88-vdW and RPBE are single points on those structures. optB88-vdW is close kin to rev-vdW-DF2, so their agreement shows little. RPBE has no dispersion, so it binds large fragments too weakly, to the slab and to each other. A star marks what is adsorbed. Energies are electronic, with no zero-point energy unless they say so. PET-MAD ran with D3 dispersion. The slab is Al48Sc16, with its lowest 32 atoms held, in a cell of 1.16 nm² by 27.5 Å, with a dipole correction. Its k-mesh is 2×2 shifted for structures and 3×3 shifted for energies, which are extrapolated from a Gaussian smearing of 0.2 eV. Each energy had a search for lower electronic states. rev-vdW-DF2's also tested for a magnet, and the other methods have spin only where it found one. In a bond or a structure the slab's atoms are marked (s) and the layer's (l), and z is from the slab's highest atom under the layer alone. Atoms count as bonded within 1.22 times the sum of their covalent radii plus 0.1 Å, and hollows of different stacking aren't told apart. Wavenumbers are with the slab held still, so by the reduced mass the stretch of a bond to one of its atoms is too low, by up to about half where that atom is much the lighter. The layer is held still too, so the stretch of a heavy atom's bond to one of its light atoms can be several times too low. The layer's copies are spectators, and whatever the equation names is added to them. Every structure has that same count, which stay whole on the slab but are arranged anew, and its energy is taken against the layer alone, as its own search arranged it, which needn't be the lowest way. What is added can squeeze the spectators into the rest of a small cell, which can cost more than on a wide face at this coverage. Only a metal atom that is added, bare or in a complex, may bond to spectators, and not if one of its ligands is their like. Any other bond to one counts as another species, and so as another step. Whether such a layer would form, or last at a process's temperature, isn't tested here. Each reactant and product is at its lowest found, in a cell of its own with the whole layer. But AlI3* was sought by landing the free molecule, so a lower form may lie behind a barrier. A path may pass through such a form, and the values still count from the given one.", "the_layer_alone_in_rev-vdW-DF2": {"copies_by_their_bonds": {"N to 1 Al and 1 Sc": 4, "N to 1 Sc": 1}}, "search": "The learned potential PET-MAD began 18 scans and 40 guesses with the bonds half made, tried tops in 96 further arrangements of the spectators, and refined the lowest. DFT tried 3 of its lowest paths, and a lower one may exist. Moves between sites, of the spectators too, are taken to be faster than the step.", "known_errors": ["Against 15 barriers of small molecules on Ru, Rh, Ir and NiAl, derived from measurements (three are those of functionals that match molecular beams, one of them RPBE), the mean absolute error was 0.41 eV (46% of the mean size) in rev-vdW-DF2, 0.50 (55%) in r²SCAN+rVV10, 0.35 (39%) in optB88-vdW and 0.16 (18%) in RPBE. On average rev-vdW-DF2 put the 7 from the gas 0.56 eV (77%) too low, the 5 splittings on the surface 0.29 eV (31%) too low and the 3 recombinations 0.28 eV (22%) too high. In rev-vdW-DF2, 29 differences between them of over 0.2 eV (0.87 on average) were 58% off, and 86% had the right sign. So rev-vdW-DF2 missed our pass mark (0.2 eV and 25%, with differences under 50% off and 85% right in sign). RPBE met it. Trends between faces are barely tested. No measured case had a halogen, a precursor or a large ligand, or was on Mo or a silicide.", "In all 26 whole reactions that were checked against tabulated enthalpies (of metal halides, carbonyls and RuO₄), all four methods put the way from the gaseous precursor to the film too far uphill, by a mean 1.6 to 1.9 eV a molecule (47% to 57% of the mean size). Their spread doesn't show this error, and how it's shared among the steps is unknown.", "That check is of clean faces. Among spectators only two values were checked, water's binding among O on Ru and CO's barrier to burning among O on Rh (with 0.44 of a layer, against the measured 0.5), and the mean absolute error was 0.18 eV (20% of the mean size) in rev-vdW-DF2, 0.33 (37%) in r²SCAN+rVV10, 0.18 (21%) in optB88-vdW and 0.27 (30%) in RPBE. These are too few for a pass.", "A lower arrangement may exist. A fragment that is no step's reactant has seldom had such a start.", "Of 161 random states and tops on covered faces, a search twice as long from another seed found one lower by over 0.1 eV for 29 (18%), by 1.12 eV at most, and only a higher one for 25. It found one for 1 of the 2 that had none.", "In 14 random cases with no spin in the narrower cells, VASP's r²SCAN+rVV10 gave the saddles' heights over their two ends within 0.008 eV of this program's on average (1.0% of their mean size), and 0.04 eV at worst."], "outcome": "The top is a saddle that was converged on DFT's forces, with a negative curvature along its mode. DFT relaxations from its two sides gave the structures before and after it. Those could stop at 0.05 eV/Å, so either may be a shelf and no true minimum.", "top_above_the_reactants_eV": {"covered": {"rev-vdW-DF2": 0.72, "r²SCAN+rVV10": 0.85, "optB88-vdW": 0.68, "RPBE": 0.93, "range": "0.25 eV, 31% of their mean size (0.17 eV without RPBE)"}, "clean": {"rev-vdW-DF2": 0.19, "r²SCAN+rVV10": 0.18, "optB88-vdW": 0.2, "RPBE": 0.14}}, "top_above_the_free_molecule_eV": {"covered": {"rev-vdW-DF2": -0.07, "r²SCAN+rVV10": 0.1, "optB88-vdW": -0.27, "RPBE": 1.45, "range": "1.72 eV, 364% of their mean size (0.37 eV without RPBE)", "signs": "differ"}, "clean": {"rev-vdW-DF2": -2.34, "r²SCAN+rVV10": -2.35, "optB88-vdW": -2.35, "RPBE": -1.13}}, "rise_of_the_top_from_the_clean_face_eV": {"rev-vdW-DF2": 2.27, "r²SCAN+rVV10": 2.45, "optB88-vdW": 2.08, "RPBE": 2.59, "range": "0.51 eV, 22% of their mean size (0.37 eV without RPBE)", "signs": "agree"}, "rates": {"about": "By transition-state theory, at kT/h over the highest in free energy of the top and the two sides, with no tunnelling, diffusion or count of equivalent paths. Where two fragments meet, a constant is per site, and is to be multiplied by both coverages. The adsorbate's atoms vibrate harmonically on a rigid slab, with imaginary modes and those under 50 cm⁻¹ raised to that, which understates the entropy of what is loosely bound. They leave out the layer's own vibrations and the entropy of its arrangements. The products apart have no energy here, so no rise to them is counted.", "°C": [200, 300, 400], "forward": {"rev-vdW-DF2_zero_point_change_to_the_top_eV": -0.02, "rev-vdW-DF2_prefactor_over_the_top_at_300_°C_per_s": "6.3e+12", "log10_rate_constant_per_s": {"rev-vdW-DF2": [5.4, 6.7, 7.6], "r²SCAN+rVV10": [3.9, 5.5, 6.6], "optB88-vdW": [5.8, 7.1, 7.9], "RPBE": [3.1, 4.9, 6.1], "range": [2.7, 2.2, 1.8], "range_without_RPBE": [1.9, 1.6, 1.3]}}, "from_the_gas": {"about": "Of an ideal gas that is trapped at every collision, and then either leaves or takes this step, on 15 sites a nm². It assumes a free way to where the path begins, which may be a ready hole in the layer, so the real chance may be orders of magnitude lower.", "collisions_per_site_and_s_at_10_Pa": [4000.0, 3600.0, 3400.0], "log10_chance_per_collision_if_the_way_in_is_free": {"rev-vdW-DF2": [-3.8, -3.7, -3.7], "r²SCAN+rVV10": [-5.6, -5.2, -4.9], "optB88-vdW": [-1.7, -2.0, -2.2], "RPBE": [-20.0, -17.1, -15.0], "range": [18.3, 15.1, 12.8], "range_without_RPBE": [3.9, 3.2, 2.7]}}}, "in_rev-vdW-DF2": {"apart": {"AlI3*": "I to 1 Sc"}, "along_the_path": {"before": {"eV_against_the_top_on_the_structures_mesh": -0.45, "parting_Al1–I3_Å": 2.6, "bonded": "I to 1 Sc"}, "top": {"eV_against_the_top_on_the_structures_mesh": 0.0, "parting_Al1–I3_Å": 4.28, "bonded": "I to 1 Sc"}, "after": {"eV_against_the_top_on_the_structures_mesh": -0.06, "parting_Al1–I3_Å": 5.6, "bonded": "I to 1 Sc"}}, "at_the_top": {"bonds_to_the_slab_Å": {"I3–Sc(s)": [2.79]}, "own_bonds_Å": {"Al1–I2": 2.62, "Al1–I4": 2.66}, "bader_charge_e": -0.92, "bader_charges_e": {"Al1": 1.02, "I2": -0.69, "I3": -0.56, "I4": -0.69}, "work_function_eV": {"the_layer_alone": 3.33, "with_it": 4.93}, "moment_of_the_cell_μB": 0.53, "wavenumbers_cm-1": "16i 11 16 21 29 45 49 53 59 110 207 276", "to_the_nearest_spectators_Å": ["I3–H(l) 2.92", "Al1–H(l) 2.92", "I3–H(l) 2.99"], "structure_Å": "Al1 0.00 0.00 5.74; I2 1.94 1.70 6.20; I3 2.71 0.08 2.44; I4 0.94 -2.47 5.44; Sc(s) 2.79 0.26 -0.34; H(l) 4.72 2.13 1.88; H(l) -1.51 -0.32 3.27; H(l) 4.97 -1.80 2.99"}}, "notes": ["AlI3* is bound differently on the clean face (Al to 2 Al and 1 Sc; I to 1 Sc (×3)), so the two faces' values are of unlike states.", "The two faces' tops are bound in unlike ways, so their difference includes a change of path.", "In RPBE the reactant lies above the free molecule at this structure, so barriers and rates from that state mean little there."], "doubts": ["The barrier to getting through the layer from the gas has no estimate here, and may be what limits this step.", "Some of these results are doubtful; see the notes after them."], "notes_on_the_results": {"doubts": ["In rev-vdW-DF2 1 of 6 starts of AlI3* didn't stay as they were. The lowest of those bonded to a spectator, or changed or pushed off one, 0.35 eV below the given state, which may be short-lived."]}, "run_times": ["a search for a fragment's layers with the learned potential PET-MAD (172 atoms): 4,775 s on 16 vCPUs (AMD EPYC).", "anneals by molecular dynamics, and relaxations with a learned potential, and not DFT (109 atoms): 135 s on one shared H100.", "relaxations with a learned potential, and not DFT (109 atoms): 2 s on one shared H100.", "rev-vdW-DF2 relaxation of a slab in our DFT code, 5 runs (109 atoms): 98 to 171 s each on 16 vCPUs (AMD EPYC, Intel Xeon).", "rev-vdW-DF2 single point on a slab in our DFT code, with a search for lower electronic states, 4 runs (109 to 113 atoms): 30 to 275 s each on 16 vCPUs (AMD EPYC, Intel Xeon).", "a search for a fragment's poses with the learned potential PET-MAD (68 atoms): 763 s on 16 vCPUs (AMD EPYC).", "a search for a step's saddles with the learned potential PET-MAD, 2 runs (68 to 113 atoms): 686 to 2,216 s each on 16 vCPUs (AMD EPYC, Intel Xeon).", "a search for a fragment's poses among spectators with the learned potential PET-MAD (113 atoms): 1,263 s on 16 vCPUs (AMD EPYC).", "rev-vdW-DF2 search for a saddle and its ends in our DFT code, with the learned potential PET-MAD choosing the steps (113 atoms): 2,609 s on 16 vCPUs (Intel Xeon).", "r²SCAN+rVV10 single point on a slab in our DFT code, with a search for lower electronic states (109 atoms): 102 s on 16 vCPUs (AMD EPYC).", "optB88-vdW single point on a slab in our DFT code, with a search for lower electronic states (109 atoms): 41 s on 16 vCPUs (AMD EPYC).", "RPBE single point on a slab in our DFT code, with a search for lower electronic states (109 atoms): 30 s on 16 vCPUs (AMD EPYC).", "r²SCAN+rVV10 single point on a slab in our DFT code, with a search for lower electronic states (113 atoms): 155 s on 32 vCPUs (AMD EPYC).", "optB88-vdW single point on a slab in our DFT code, with a search for lower electronic states (113 atoms): 129 s on 32 vCPUs (AMD EPYC).", "RPBE single point on a slab in our DFT code, with a search for lower electronic states (113 atoms): 228 s on 32 vCPUs (Intel Xeon).", "rev-vdW-DF2 force constants of an adsorbate by finite differences in our DFT code (113 atoms): 229 s on 16 vCPUs (AMD EPYC)."]}